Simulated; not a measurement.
{"formula": "YNbO4", "space_group": "I4_1/a", "property": "refractive index and optical absorption", "method": {"name": "r²SCAN by independent particles, moved to HSE06's gap, without excitons, local fields, phonons or spin–orbit coupling", "program": "dft", "known_error": "In our tests on 54 crystals with direct gaps over 1.2 eV, it missed the refractive index measured below the gap by 3% on average, while Abbe numbers were about a quarter too high, and absorption near the edge was often only half the measured."}, "notes": ["The onsets share the error of HSE06's gap. In our tests on 35 oxides of early transition metals to which it gave over 4 eV, HSE06's gap was always wider than the measured one, mostly an edge of absorption, by 1.0 eV on average.", "Coordinates of k are in the reciprocal axes of the conventional cell.", "The remaining notes are on the crystal's structure and ground state.", "A measured crystal that otherwise matches it is reported with a distortion to a lower symmetry, which the calculated one lacks.", "In a wide-gap oxide of Ti, V, Nb, Ta, Mo or W, the gap in r²SCAN is typically 0 to 15% below the measured edge of absorption, by our tests."], "structure": {"origin_choice": 2, "cell": {"a": 5.198, "c": 10.983}, "sites": [["Y", "4a", 0, 0.25, 0.125], ["Nb", "4b", 0, 0.25, 0.625], ["O", "16f", 0.1774, 0, 0.2853]], "relaxed_in": "r²SCAN", "starting_structure": "a calculated one from the Materials Project"}, "values": {"refractive_index_at_long_wavelengths": 2.08, "electronic_permittivity": 4.34, "refractive_index_at_589_nm": 2.12, "refractive_index_at_589_nm_by_polarisation": {"across c": 2.15, "along c": 2.07}, "birefringence_at_long_wavelengths": 0.081, "birefringence_at_589_nm": 0.088, "abbe_number": 38, "onset_of_direct_absorption_at_1_per_μm_eV": 5.65, "onset_above_band_gap_eV": 0.19, "onset_of_direct_absorption_at_10_per_μm_eV": 5.82, "direct_absorption_at_589_nm_per_μm": 0, "efficiency_of_an_ideal_solar_cell_0.5_μm_thick_by_direct_absorption_percent": 0.0}, "measured": ["The measured optical gap is 4.4 eV, at an unstated temperature, from Tauc plots of transmittance, on a single crystal, for the crystal whose published structure has space group C2/c (Zhou et al., 2024).", "A measured optical gap includes the effect of vibrations, which usually narrow it, by as much as 1 eV in the widest gaps. The exciton's binding lowers it too, and only some calculations include that. It can lie above a calculated one where the gap is indirect or forbidden, or where it is read from a Tauc plot, which depends on the kind of transition that is assumed."], "ground_state": {"method": "r²SCAN", "program": "dft", "energy_above_hull_meV_per_atom": 0, "magnetic_order": "none"}, "notes_on_the_results": {"notes": ["Every transition is moved up by 1.11 eV, which makes the least direct gap 5.64 eV, as in HSE06. The band gap in HSE06 is 5.46 eV, and without phonons nothing is absorbed between the two.", "The transition across r²SCAN's least direct gap, at a point near k = (0, 0, 0.88), is weak: its Kane energy 2|p|²/m is 0.40 eV, as a mean over polarisations (0.60 across c and 0.00 along c). That is summed over the 2 transitions within about 0.03 eV of the lowest. The first transition at that point whose mean Kane energy is 1 eV or more lies 0.42 eV higher.", "Some polarisation reaches 1 per μm at 5.64 eV, and at 5.73 eV all of them do, a spread of 0.09 eV. By axis, it is first reached at 5.64 eV across c and 5.73 eV along c.", "Up to 13 eV, the mean ε₂, smoothed, has peaks of 5.4 at 6.6 eV and 7.3 at 9.3 eV."]}, "run_times": {"this_property": ["HSE06 single point with band energies (12 atoms, 32 k-points, bands at 3 k-points): 16 s on 16 vCPUs (AMD EPYC).", "r²SCAN single point with independent-particle optics, 2 runs (12 atoms, 128 k-points): 11 s (1 k-point for the optics, 42 empty bands) and 2.5 min (54 empty bands) on 4 vCPUs.", "Together these used 15 vCPU-minutes."]}}